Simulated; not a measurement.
{"title": "Selective deposition: binding and first reactions of Si(NCO)₄ [tetrakis(isocyanato)silane] on bare Mo(110)", "notation": "A star marks what is bound to the surface. NCO is isocyanato.", "series": [{"series": "Selective deposition: Si(NCO)₄ [tetrakis(isocyanato)silane] on each surface", "what_changes": "the surface"}, {"series": "Selective deposition: each precursor on bare Mo(110)", "what_changes": "the precursor"}], "method": {"slab": "The slab was cut from the bulk crystal, with 4 atomic layers. The lowest 2 are held at the bulk's places. For this record DFT relaxed all but the 32 held atoms of the slab's 64 (Mo₆₄), in a periodic cell of 10.89 by 10.89 Å at 109° (1.12 nm²) that is 27.5 Å high.", "dft": "Plane-wave PAW DFT, with a cutoff of 540 eV (around which the plane waves fade out), a 3×3 mesh of k-points centred on Γ, Gaussian smearing of 0.2 eV and a dipole correction. Each gas is one molecule in a box, at the same cutoff. Structures were converged on r²SCAN+rVV10's own forces, to 0.03 eV/Å unless a doubt says otherwise, by our optimiser, in which a learned potential only chooses the next point. Each energy is then a single point with a search for lower electronic states, magnetic ones included. The values in optB88-vdW, rev-vdW-DF2 and RPBE are such single points on r²SCAN+rVV10's structures, and not those methods' own minima or saddles. RPBE has no dispersion term, so can put a state that dispersion binds, as it does a large adsorbed molecule, far too high.", "search_for_poses": "Poses of the whole molecule were proposed by the learned potential PET-MAD-S 1.6.0 and another learned potential, from 240 starts and by brief heating. DFT relaxed 6 of the lowest. The bound state is the lowest that stayed whole, of those and of the reactions' own starts, and a lower one may exist.", "search_for_reactions": "The sorts of reaction were chosen by rule, from the molecule's groups and the face's sites. Each was searched with the potential PET-MAD (PET-MAD-S 1.6, learned from r²SCAN without spin), with D3(BJ) added, from many docked starts at a few sites of each kind and from the lowest poses, by climbing from half-made bonds and by driving them. DFT followed the likeliest paths of the likeliest sorts, going by their tops and by how firmly their products are held. A product is its own path's, and a lower one may lie at another site. A saddle has a negative curvature in DFT, and was followed down on both sides. No barrier was searched for between the gas, the bound state and a path's own start. A lower path, or another reaction altogether, may exist.", "warnings": "The optimiser's points go through the program's interface for dynamics, which can warn of a trajectory's energy whenever the search jumps to an unrelated structure. A real change of electronic state at a given structure shows against its single point, and is then listed as a doubt.", "states": "All of these are r²SCAN+rVV10's, unless a key names another method. An atom's number is its place in the cell, and a bonded neighbour is any atom within about 1.3 times the sum of the covalent radii, which at a saddle can be a mere contact. Energies count from the surface before the step, with any arriving gas far away. An imaginary wavenumber is from DFT's curvature along a direction that the optimiser's model gave, so its size is a lower limit. Where a molecule has no bound empty level, its LUMO is a state of its box. A d band's centre is taken from 10 eV below the Fermi level to 5 eV above. The dipole is the whole cell's, and is positive where its positive end is on top. Lists of vibrations hold the other atoms still, and so can give a smaller imaginary one. Positions are those of the molecule and the atoms that hold it, with the vacuum along +z."}, "known_errors": ["This method's transition states missed our check against measurements: r²SCAN+rVV10 put 18 of 19, mostly of small molecules on silicon and metals, lower against the gas than experiments do, and was off by 0.38 eV on average (76% of their mean size, or 3.7 decades in a rate at 250 °C), and rev-vdW-DF2 by 0.30 eV (59%). A second check judged r²SCAN+rVV10's mean errors by pass marks that we fixed beforehand. Its measurements are mostly of small molecules, and its desorptions mostly of weakly bound ones, near 200 K. The 55 free-energy barriers to desorption from metals were 22% off, mostly too high, which passes, but is no better than guessing one value for all (rev-vdW-DF2 was 30% off, mostly too low, and misses). Without Au and Ag r²SCAN+rVV10's error is 32%, which would miss. The 31 on bare oxides and graphite were 18% off, which passes (rev-vdW-DF2 was 29% off, and misses). The 20 prefactors of desorption were 1.5 decades off, mostly too high, which only just passes, but is no better than guessing one value for all. The 16 free-energy barriers to a first reaction on metals were 26% off, mostly too low, which misses (rev-vdW-DF2 was 26% off, mostly too low, and misses). The 14 free-energy barriers to a layer's decomposition on metals were 51% off, mostly too high, which misses, and is no better than guessing one value for all (rev-vdW-DF2 was 50% off, and misses). The worst was four times too high, in a perfect layer that left its fragments no free site, and 3 more layers gave no value. The 10 chances that a precursor reacts at a collision were 4.2 decades off, too high in 8, which misses, and is no better than guessing one value for all (rev-vdW-DF2 was 4.0 decades off, too high in 8, and misses). About half of those references are our estimates from the dose that saturates a face, whereas the calculation is for its best site. The 12 chances that H₂ or CH₄ reacts at a collision with a metal were 1.6 decades off, too high in 12, which passes (rev-vdW-DF2 was 1.0 decades off, too high in 10, and passes). The 43 full layers' densities were 27% off, which misses. On metals the outcome was right for 42 of 43 molecules that react on heating, and 18 of 27 that leave whole, which misses. Another 5 of its slowest cases hadn't ended. No rate was checked for a precursor of Mo, Ru or Hf, on a native oxide, or for any precursor on a layer.", "In r²SCAN+rVV10, 39 bound states moved by 0.02 eV on average (1% of the binding), and by 0.2 eV at most. The tops of 34 fastest reactions moved by 0.11 eV (11% of the barrier): four were lower by 0.1 to 0.5 eV, and three were higher, the worst by 0.8 and 1.2 eV. Once a slower reaction's top fell by 0.5 eV, which made it the fastest. Both searches share their potentials and their rules for sites, so they can miss the same path.", "Outside the rates, energies are electronic ones, extrapolated to no smearing, with no zero-point, thermal or entropy terms and no spin–orbit coupling. They hold for this slab and coverage, and the slab's size wasn't varied for this case.", "The face is one ideal slab, without steps, defects or impurities other than any that its description names, and it carries one such molecule in each cell.", "These are calculated steps on ideal slabs, and no forecast of whether or where a film grows, even where the methods agree. A rule that we built on such steps called 22 of 50 published cases of selective deposition rightly (44%), where always saying “no selectivity” gets 25."], "binding": {"value": {"quantity": "adsorption energy, which is negative where it binds. With its sign turned it's the barrier to desorption, if none lies in the way of adsorption", "eV": {"r²SCAN+rVV10": -5.17, "optB88-vdW": -4.41, "rev-vdW-DF2": -4.67, "RPBE": -1.79}, "agreement": "The slab's 3 methods with dispersion agree on the sign, and span 0.76 eV, or 15% of r²SCAN+rVV10's value. RPBE, without dispersion, has the same sign as r²SCAN+rVV10."}, "relaxed_poses_above_the_lowest_in_r²SCAN+rVV10_eV": "0.00, 0.04, 0.07, 0.22, 0.41, 0.43. These are the relaxations' own energies, before any search for a lower magnetic state.", "held_by": "9 bonds between its C and the face's Mo, 5 bonds between its N and the face's Mo and 4 bonds between its O and the face's Mo", "shortest_distances_Å": {"its C to the face's Mo": 2.13, "its N to the face's Mo": 2.18, "its O to the face's Mo": 2.17}, "its_most_stretched_bond": "O–C, by 18%", "states": {"the surface alone": {"bonded_neighbours_Å": {"Mo52": "10 Mo at 2.65 to 3.14", "Mo58": "10 Mo at 2.65 to 3.15"}, "bader_charges_e": {"Mo52": -0.07, "Mo58": -0.07}, "work_function_eV": 4.74, "d_band_centres_from_the_fermi_level_eV": {"Mo52": -0.34, "Mo58": -0.34}, "dipole_e_Å": 0.08}, "the free molecule": {"bonded_neighbours_Å": {"Si65": "N74 1.68, N77 1.68, N71 1.68, N68 1.69", "C67": "O66 1.16, N68 1.20", "C76": "O75 1.16, N77 1.20"}, "bader_charges_e": {"Si65": 3.31, "C67": 2.13, "C76": 2.14}, "homo_lumo_gap_eV": {"r²SCAN+rVV10": 6.81}}, "the bound molecule": {"bonded_neighbours_Å": {"Mo52": "C67 2.13, 10 Mo at 2.65 to 3.28", "Mo58": "C76 2.14, 10 Mo at 2.63 to 3.18", "Si65": "N74 1.67, N68 1.73, N77 1.74, N71 1.75", "C67": "N68 1.34, O66 1.38, Mo52 2.13, Mo56 2.36, Mo53 2.50", "C76": "O75 1.28, N77 1.38, Mo58 2.14, Mo54 2.32, Mo53 2.47"}, "bader_charges_e": {"Mo52": 0.25, "Mo58": 0.23, "Si65": 3.22, "C67": 0.68, "C76": 0.81, "sum over the atoms from the gas": -3.7}, "work_function_eV": 5.11, "dipole_e_Å": -0.18}}, "vibrations": {"method": "r²SCAN+rVV10, harmonic, with imaginary wavenumbers written as negative", "moving_atoms": "C4N4O4Si", "zero_point_energy_less_the_reactants_eV": -0.13, "wavenumbers_per_cm": [2393, 1507, 1439, 1339, 1263, 1115, 1062, 959, 788, 778, 739, 712, 683, 620, 611, 585, 542, 448, 419, 407, 384, 371, 354, 349, 327, 308, 299, 272, 271, 231, 212, 203, 199, 175, 129, 121, 112, 20, 10]}, "positions_Å": "Mo49 0.02 15.40 12.67; Mo52 0.86 12.75 12.58; Mo53 2.72 15.45 12.57; Mo54 1.78 18.07 12.76; Mo56 3.60 12.75 12.67; Mo57 5.41 15.43 12.71; Mo58 4.57 18.03 12.55; Mo60 6.36 12.82 12.70; Mo61 8.19 15.44 12.68; Si65 4.30 14.53 15.25; O66 1.43 14.90 14.26; C67 1.99 13.65 14.15; N68 3.15 13.35 14.74; O69 7.99 14.88 14.78; C70 7.09 14.18 14.20; N71 5.76 14.04 14.44; O72 4.79 15.88 18.94; C73 4.62 15.33 17.93; N74 4.44 14.71 16.91; O75 2.39 17.63 14.79; C76 3.42 17.21 14.15; N77 4.04 15.98 14.31"}, "reactions": [{"sort": "scission of its Si–NCO bond", "equation": "Si(NCO)₄ → Si(NCO)₃* + NCO*", "reacting_bonds": {"where_the_path's_search_began": "with only the ligand brought to a Mo atom bonded to ten Mo", "bonds_to_break": ["Si65–N74"], "pairs_that_the_search_drew_together": ["N74–Mo54"]}, "outcome": "One saddle was found on the path.", "values": [{"quantity": "barrier, from the bound molecule to the highest saddle", "eV": {"r²SCAN+rVV10": 0.97, "optB88-vdW": 0.98, "rev-vdW-DF2": 0.92, "RPBE": 0.98}, "agreement": "The slab's 3 methods with dispersion span 0.06 eV, or 6% of r²SCAN+rVV10's value."}, {"quantity": "energy of the highest saddle, from the reactants apart", "eV": {"r²SCAN+rVV10": -4.2, "optB88-vdW": -3.44, "rev-vdW-DF2": -3.75, "RPBE": -0.82}, "agreement": "The slab's 3 methods with dispersion agree on the sign, and span 0.76 eV, or 18% of r²SCAN+rVV10's value. RPBE, without dispersion, has the same sign as r²SCAN+rVV10."}, {"quantity": "reaction energy with all the products on the surface, from the reactants apart", "eV": {"r²SCAN+rVV10": -5.06, "optB88-vdW": -4.23, "rev-vdW-DF2": -4.56, "RPBE": -1.66}, "agreement": "The slab's 3 methods with dispersion agree on the sign, and span 0.83 eV, or 16% of r²SCAN+rVV10's value. RPBE, without dispersion, has the same sign as r²SCAN+rVV10."}], "states": [{"state": "the path's start", "is": "a minimum", "energy_eV": -4.98, "lengths_Å": {"Si65–N74": 1.7, "N74–Mo54": 2.14}, "bonded_neighbours_Å": {"Mo54": "N74 2.14, C73 2.19, 10 Mo at 2.61 to 3.22", "Si65": "N77 1.68, N74 1.70, N68 1.73, N71 1.75", "N74": "C73 1.32, Si65 1.70, Mo54 2.14"}, "bader_charges_e": {"Mo54": 0.32, "Si65": 3.25, "N74": -1.75, "sum over the atoms from the gas": -3.98}, "work_function_eV": 5.3, "dipole_e_Å": -0.3, "other_bonds_since_the_reactants": "Mo49–C67, Mo49–C70, Mo49–N71, Mo50–O69, Mo50–C70, Mo50–N71, Mo52–O66, Mo52–C67 and 10 more formed"}, {"state": "the saddle", "is": "a saddle", "energy_eV": -4.2, "lengths_Å": {"Si65–N74": 2.68, "N74–Mo54": 2.35}, "imaginary_wavenumber_per_cm": 195, "bonded_neighbours_Å": {"Mo54": "C73 2.12, N74 2.35, Si65 2.56, 10 Mo at 2.69 to 3.31", "Si65": "N77 1.70, N71 1.76, N68 1.77, Mo54 2.56", "N74": "C73 1.31, Mo58 2.08, Mo54 2.35"}, "bader_charges_e": {"Mo54": 0.22, "Si65": 2.37, "N74": -1.2, "sum over the atoms from the gas": -4.02}, "work_function_eV": 5.5, "dipole_e_Å": -0.43, "other_bonds_since_the_reactants": "Mo49–C67, Mo49–N71, Mo50–O69, Mo50–C70, Mo50–N71, Mo52–O66, Mo52–C67, Mo53–C67 and 11 more formed"}, {"state": "the path's end", "is": "a minimum", "energy_eV": -5.06, "lengths_Å": {"Si65–N74": 3.22, "N74–Mo54": 2.33}, "bonded_neighbours_Å": {"Mo54": "C73 2.25, N74 2.33, Si65 2.54, 10 Mo at 2.70 to 3.28", "Si65": "N77 1.69, N71 1.76, N68 1.77, Mo54 2.54", "N74": "C73 1.34, Mo58 2.07, Mo59 2.21, Mo54 2.33"}, "bader_charges_e": {"Mo54": 0.24, "Si65": 2.3, "N74": -1.3, "sum over the atoms from the gas": -4.12}, "work_function_eV": 5.57, "dipole_e_Å": -0.47, "other_bonds_since_the_reactants": "Mo49–C67, Mo49–N71, Mo50–O69, Mo50–C70, Mo50–N71, Mo52–O66, Mo52–C67, Mo53–C67 and 11 more formed"}], "vibrations_at_its_top": {"method": "r²SCAN+rVV10, harmonic, with imaginary wavenumbers written as negative", "moving_atoms": "C4MoN4O4Si", "zero_point_energy_less_the_reactants_eV": -0.2, "wavenumbers_per_cm": [2345, 1480, 1454, 1370, 1199, 1045, 963, 921, 794, 761, 719, 673, 618, 610, 565, 513, 479, 439, 407, 395, 361, 333, 327, 299, 289, 271, 253, 237, 234, 219, 208, 197, 179, 170, 153, 140, 134, 116, 91, 50, 24, -192]}, "positions_Å": {"the saddle": "Mo49 3.63 4.97 12.61; Mo50 2.75 7.62 12.72; Mo52 4.51 2.59 12.66; Mo53 6.40 5.17 12.60; Mo54 5.46 7.73 12.59; Mo55 4.51 10.37 12.70; Mo56 7.29 2.51 12.73; Mo58 8.20 7.71 12.76; Mo59 7.29 10.34 12.52; Mo61 0.87 5.10 12.62; Mo62 -0.06 7.78 12.71; Si65 4.66 6.59 14.74; O66 5.86 2.80 14.35; C67 5.24 4.00 14.18; N68 5.59 5.09 14.82; O69 1.25 7.55 14.42; C70 1.70 6.30 14.15; N71 3.03 6.07 14.36; O72 5.98 10.22 14.46; C73 6.33 9.05 14.01; N74 6.94 7.96 14.40; O75 6.04 8.68 17.66; C76 5.40 8.03 16.95; N77 4.67 7.36 16.26", "the path's end": "Mo49 3.65 4.99 12.60; Mo50 2.73 7.62 12.69; Mo52 4.49 2.60 12.65; Mo53 6.41 5.21 12.67; Mo54 5.45 7.74 12.60; Mo55 4.47 10.34 12.71; Mo56 7.28 2.54 12.71; Mo58 8.23 7.72 12.69; Mo59 7.28 10.32 12.52; Mo61 0.88 5.09 12.63; Mo62 -0.07 7.76 12.71; Si65 4.76 6.54 14.73; O66 5.87 2.71 14.35; C67 5.27 3.92 14.18; N68 5.62 5.00 14.84; O69 1.27 7.53 14.40; C70 1.75 6.28 14.15; N71 3.09 6.11 14.35; O72 5.12 10.02 14.89; C73 5.85 9.38 14.08; N74 7.01 8.72 14.03; O75 5.94 8.85 17.67; C76 5.45 8.08 16.95; N77 4.91 7.25 16.26"}}], "rates": {"about": "Rates are by transition-state theory, from each named method's energies on r²SCAN+rVV10's structures, with a value for each temperature. The spread is the range of the methods' logarithms. rev-vdW-DF2 and optB88-vdW are close kin, so their agreement shows little. Gases are ideal, with their translation, rigid rotation, symmetry number and spin. Calculated vibrations are r²SCAN+rVV10's harmonic ones, of the whole molecule and of the surface's light atoms that it engages. A small imaginary one counts as real, and any under 50 cm⁻¹ is raised to that. Every site is taken to cover 0.2 nm², to match the calculated one, to ignore its neighbours and to trap each molecule that strikes it while it's empty. Desorption follows from that by detailed balance. “At once” marks a constant over kT/h, about 10¹³ s⁻¹, where this theory fails and no spread is given. A reaction's rate is how fast an unreacted site is converted for good, if that were its only reaction. A product can fall back until its by-product leaves, or until a further step uses it up, which is assumed to take a second. Only the time that a site spends unreacted is counted, so a rate can exceed that step's. The rate includes the wait for a molecule, so it can't exceed the collisions, and methods that all reach that limit may still differ on the barrier. Tunnelling, other conformers and a weakly bound molecule's free gliding are left out, so the spread isn't the whole error. These are single steps on an ideal face, and not rates of growth.", "celsius": [150, 250, 350, 450], "gas_pressure_Pa": 10, "log10_collisions_with_a_site_per_second": [4.3, 4.2, 4.2, 4.1], "the_whole_molecule": {"vibrations": "calculated", "entropy_of_adsorption_J_per_mol_K_at_250_C_and_1_bar": -311, "desorption": {"log10_prefactor_per_second_at_250_C": 24.3, "arrhenius_activation_energy_eV_at_250_C": {"r²SCAN+rVV10": 5.29, "rev-vdW-DF2": 4.79, "optB88-vdW": 4.54}, "log10_rate_constant_per_second": {"r²SCAN+rVV10": [-38.8, -26.7, -18.6, -12.7], "rev-vdW-DF2": [-32.8, -21.9, -14.5, -9.2], "optB88-vdW": [-29.8, -19.4, -12.4, -7.4], "spread": [9.0, 7.3, 6.2, 5.3]}}, "log10_share_of_sites_taken_if_it_did_not_react": {"r²SCAN+rVV10": [0.0, 0.0, 0.0, 0.0], "rev-vdW-DF2": [0.0, 0.0, 0.0, 0.0], "optB88-vdW": [0.0, 0.0, 0.0, 0.0], "spread": [0.0, 0.0, 0.0, 0.0]}}, "reactions": [{"equation": "Si(NCO)₄ → Si(NCO)₃* + NCO*", "note": "By r²SCAN+rVV10 at 150 °C its product mostly falls back, so its rate rests on the assumed further step, and would be higher if that is quicker, as when its parts move apart on the metal or one of them desorbs.", "vibrations": "calculated", "over_its_transition_state_from_the_bound_molecule": {"log10_prefactor_per_second_at_250_C": 13.6, "arrhenius_activation_energy_eV_at_250_C": {"r²SCAN+rVV10": 0.94, "rev-vdW-DF2": 0.89, "optB88-vdW": 0.94}, "log10_rate_constant_per_second": {"r²SCAN+rVV10": [2.4, 4.6, 6.0, 7.1], "rev-vdW-DF2": [3.1, 5.1, 6.4, 7.4], "optB88-vdW": [2.4, 4.5, 6.0, 7.1], "spread": [0.7, 0.6, 0.4, 0.3]}}, "log10_reverse_rate_constant_per_second": {"r²SCAN+rVV10": [2.8, 4.8, 6.1, 7.1], "rev-vdW-DF2": [3.5, 5.3, 6.6, 7.5], "optB88-vdW": [3.7, 5.5, 6.8, 7.6], "spread": [0.9, 0.7, 0.7, 0.5]}, "log10_rate_of_first_reaching_its_product_per_site_per_second": {"r²SCAN+rVV10": [2.4, 4.1, 4.2, 4.1], "rev-vdW-DF2": [3.0, 4.2, 4.2, 4.1], "optB88-vdW": [2.4, 4.0, 4.2, 4.1], "spread": [0.6, 0.2, 0.0, 0.0]}, "log10_rate_per_site_per_second": {"r²SCAN+rVV10": [-0.4, -0.2, -0.1, 0.0], "rev-vdW-DF2": [-0.4, -0.2, -0.1, 0.0], "optB88-vdW": [-1.4, -1.0, -0.8, -0.6], "spread": [1.0, 0.8, 0.7, 0.6]}}]}, "run_times": ["placing of the adsorbate's starts, by geometry alone: 2 s on 4 vCPUs (Intel Xeon).", "relaxations with a learned potential, and not DFT, 2 runs (77 atoms): 2 to 21 s each on one shared H100.", "anneals by molecular dynamics, and relaxations with a learned potential, and not DFT, 2 runs (77 atoms): 42 to 53 s each on one shared H100.", "search for poses with the learned potential PET-MAD-S 1.6.0 and D3 (77 atoms): 655 s on 16 vCPUs (Intel Xeon).", "r²SCAN+rVV10 relaxation, with the learned potential PET-MAD choosing the steps, 8 runs (64 to 77 atoms): 94 to 1,701 s each on 16 vCPUs (AMD EPYC, Intel Xeon).", "r²SCAN+rVV10 single point, with a search for lower electronic states, 6 runs (64 to 77 atoms): 630 to 2,784 s each on 16 vCPUs (AMD EPYC, Intel Xeon).", "r²SCAN+rVV10 relaxation of a molecule in the DFT code, with the learned potential PET-MAD choosing the steps (13 atoms): 42 s on 8 vCPUs (AMD EPYC).", "r²SCAN+rVV10 single point of a molecule in the DFT code, with a search for lower electronic states (13 atoms): 39 s on 8 vCPUs (AMD EPYC).", "search for the step's paths with the learned potential PET-MAD and D3(BJ) (77 atoms): 3,207 s on 16 vCPUs (AMD EPYC).", "r²SCAN+rVV10 search for saddles and their ends in the DFT code, with the learned potential PET-MAD choosing the steps (77 atoms): 7,969 s on 32 vCPUs (Intel Xeon).", "rev-vdW-DF2 single point of a molecule in the DFT code, with a search for lower electronic states (13 atoms): 60 s on 8 vCPUs (Intel Xeon).", "optB88-vdW single point of a molecule in the DFT code, with a search for lower electronic states (13 atoms): 60 s on 8 vCPUs (Intel Xeon).", "RPBE single point of a molecule in the DFT code, with a search for lower electronic states (13 atoms): 34 s on 8 vCPUs (Intel Xeon).", "rev-vdW-DF2 single point, with a search for lower electronic states, 2 runs (64 to 77 atoms): 327 to 1,142 s each on 16 vCPUs (AMD EPYC, Intel Xeon).", "optB88-vdW single point, with a search for lower electronic states, 2 runs (64 to 77 atoms): 302 to 711 s each on 16 vCPUs (AMD EPYC).", "RPBE single point, with a search for lower electronic states, 2 runs (64 to 77 atoms): 357 to 443 s each on 16 vCPUs (AMD EPYC).", "rev-vdW-DF2 single points on 3 structures in the DFT code, with a search for lower electronic states (77 atoms): 1,393 s on 16 vCPUs (Intel Xeon).", "optB88-vdW single points on 3 structures in the DFT code, with a search for lower electronic states (77 atoms): 4,184 s on 16 vCPUs (Intel Xeon).", "RPBE single points on 3 structures in the DFT code, with a search for lower electronic states (77 atoms): 1,616 s on 16 vCPUs (Intel Xeon).", "r²SCAN+rVV10 force constants by finite differences in the DFT code, 4 runs (64 to 77 atoms): 338 to 15,018 s each on 16 vCPUs (AMD EPYC, Intel Xeon).", "r²SCAN+rVV10 force constants by finite differences in the DFT code (13 atoms): 1,872 s on 8 vCPUs (Intel Xeon)."]}